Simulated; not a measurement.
{"formula": "Mn5Ru", "space_group": "Cmmm", "property": "orbital make-up of the electronic states", "method": {"name": "r²SCAN, with Löwdin's projections of the states", "program": "our DFT code", "known_error": "In our tests on 61 crystals, our DFT code and VASP agreed within 0.05 eV on a centre and 1 point on a share nine times in ten, but another choice of orbitals often changes a share by 10 to 60% of itself, and typically moves a centre by 0.1 eV, or by 0.3 for an early metal's d and 0.7 for a metal's p."}, "notes": ["Our DFT code projects the states on free atoms' orbitals, made orthogonal by Löwdin's method, and our own script averages over energy, so counts and shares are approximate.", "A shell's centre is the mean energy of the middle 80% of its filled states, over all its element's atoms, and its marks are the means around their 10% and 90% points. Its count includes its share of the bonds, so a formally empty shell has one too.", "Energies are from the Fermi level, and states are counted down to −12 eV. A shell may have gaps between its marks, so its centre is a mean and needn't be a level. Weight in a distant band can pull a mark far out, and the centre too.", "Densities of states are of both spins, and are converged to about 5%, except beside narrow peaks and in dips. Those at the Fermi level are averaged over about 0.1 eV, so beside a steep edge they take in its tail.", "The rest of the states lies in shells that aren't named, such as most elements' outer s, or in no orbital, as between the atoms. Most metals' empty p shells aren't projected on, so their neighbours' counts and shares take in part of that weight.", "The remaining notes are on the crystal's structure and ground state.", "r²SCAN can give a metal moments that are too large, or that the real one lacks, and can choose the wrong order.", "r²SCAN's large moments on Mn made several metals' volumes over 5% too large in our tests."], "caution": "The crystal's structure or ground state is in some doubt; see the notes after the results.", "values": {"filled_shells": {"Mn 3d": {"electrons_per_atom": 5.6, "centre_eV": -3.37, "lower_mark_eV": -4.7, "upper_mark_eV": -1.3}, "Ru 4d": {"electrons_per_atom": 7.7, "centre_eV": -2.36, "lower_mark_eV": -4.6, "upper_mark_eV": -0.8}}, "states_at_the_fermi_level_per_eV_per_atom": 0.54, "mean_states_per_eV_per_atom_in_ranges_from_the_fermi_level": {"−1.5 to 0 eV": 0.79, "−0.3 to 0 eV": 0.53, "0 to 0.3 eV": 0.57, "0 to 1.5 eV": 1.02}, "shares_at_the_fermi_level_percent": {"Mn 3d": 62, "Ru 4d": 12, "the rest": 26}, "states_at_the_fermi_level_per_eV_per_atom_of_its_element": {"Mn 3d": 0.4, "Ru 4d": 0.38}}, "structure": {"cell": {"a": 4.106, "b": 10.138, "c": 4.086}, "sites": [["Mn", "2a", 0, 0, 0], ["Mn", "4i", 0, 0.3333, 0], ["Mn", "4j", 0, 0.1671, 0.5], ["Ru", "2c", 0.5, 0, 0.5]], "relaxed_in": "r²SCAN", "starting_structure": "a calculated one from the Alexandria database"}, "ground_state": {"method": "r²SCAN", "program": "our DFT code", "energy_above_hull_meV_per_atom": 9, "magnetic_order": "antiferromagnetic"}, "notes_on_the_results": {"notes": ["Within 1.5 eV of the Fermi level the density of states, per eV and atom and averaged over about 0.1 eV, is highest (1.47) at the upper end of that range. Within 1.5 eV of the Fermi level it is lowest (0.50) at −0.15 eV.", "The remaining notes are on the crystal's structure and ground state.", "The crystal's relaxation moved far from the starting structure."]}, "run_times": {"this_property": ["Our DFT code, r²SCAN single point with density of states (12 atoms, 324 k-points, 1,792-point k-mesh for the density of states, spin-polarised): 91 s on 16 vCPUs (AMD EPYC)."]}}